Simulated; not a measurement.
{"formula": "GaAsO4", "space_group": "P3_121", "property": "point defect", "of": {"defect": "interstitial Ga"}, "method": {"name": "r²SCAN supercell at one k-point, searched from several starting structures in PBEsol, corrected for its size, and set against HSE06's band edges", "program": "VASP 6.6.1, with our DFT code for the band edges and the permittivity, and pydefect 0.10.1 for the correction", "known_error": "This sort of defect wasn't checked systematically, but donors' levels deeper than 0.1 eV were 0.4 eV from measured ones on average, and anion vacancies' 0.6 eV; formation energies were 0.5 eV off for Schottky and Frenkel pairs, nearly all in halides, and a like calculation of neutral oxygen vacancies was 0.8 eV off."}, "notes": ["Charges from +3 to +1 were calculated, in a supercell of 72 atoms whose images lie 10.0 Å apart. There, at one mean-value k-point, away from Γ, VASP relaxed nine defect structures with PBEsol, and then, with r²SCAN, the best at each charge that the defect held. A relaxation stops, often at its first step in the second functional, once it is predicted to gain under 4 meV more in the first or 8 meV in the second, and that gain is counted. One that runs out of steps may have up to 50 meV left. The size correction (after Kumagai and Oba) uses a static permittivity of 5.9 to 6.0 by axis.", "The remaining notes are on the crystal's structure and ground state.", "The gap in r²SCAN is typically 20 to 30% too narrow, by our tests."], "caution": "Some of these results are doubtful; see the notes after them.", "values": {"host_band_gap_eV": 5.41, "stable_charges": [3, 2, 1, 0], "further_charges_may_be_stable": true, "transition_levels": [{"charges": "+3/+2", "above_valence_band_eV": 3.02, "below_conduction_band_eV": 2.39}, {"charges": "+2/+1", "above_valence_band_eV": 3.14, "below_conduction_band_eV": 2.27}, {"charges": "+1/0", "above_valence_band_eV": 5.25, "below_conduction_band_eV": 0.16, "kind": "shallow donor"}], "formation_energy_with_fermi_level_at_valence_band_top_eV": {"+3": -5.06, "+2": -2.05, "+1": 1.09, "0": 6.33}, "formation_energy_with_fermi_level_in_mid_gap_eV": 3.04, "growth_for_these_energies": {"favours_the_defect": "most", "chemical_potentials_from_elements_at_0_K_eV": {"Ga": -2.94}, "in_equilibrium_with": ["solid As₂O₃ from the Materials Project", "solid Ga₂O₃ from the Materials Project"]}, "opposite_growth": {"chemical_potentials_from_elements_at_0_K_eV": {"Ga": -3.98}, "in_equilibrium_with": ["O₂ gas at 1000 K and 1 bar", "solid As₂O₃ from the Materials Project"], "adds_to_formation_energy_eV": 1.04}, "unpaired_electrons": {"+3": 0, "+2": 1, "+1": 0}, "capture_of_a_carrier": {"charge_before": 2, "captures": "hole", "zero_phonon_line_eV": 3.01, "relaxation_energy_eV": 2.16, "mean_phonon_energy_meV": null, "huang_rhys_factor": null, "classical_barrier_to_nonradiative_capture_eV": null, "emission_peak_if_radiative_eV": null, "emission_width_at_300_K_eV": null}}, "structure": {"cell": {"a": 4.999, "c": 11.439}, "sites": [["Ga", "3a", 0.451, 0, "1/3"], ["As", "3b", 0.4491, 0, "5/6"], ["O", "6c", 0.0801, 0.6825, 0.2836], ["O", "6c", 0.1014, 0.7044, 0.7949]], "relaxed_in": "r²SCAN", "starting_structure": "a measured one from the Crystallography Open Database"}, "ground_state": {"method": "r²SCAN", "program": "our DFT code", "energy_above_hull_meV_per_atom": 0, "magnetic_order": "none"}, "notes_on_the_results": {"notes": ["Aligned by the mean electrostatic potential, HSE06's valence-band top lies 0.84 eV below r²SCAN's, and its conduction-band bottom 0.45 eV above r²SCAN's, whose gap is 4.11 eV with the supercell's settings. Unless it is said below, a deep level stays put while those edges move, so its depth changes by that edge's shift.", "The level (+1/0) is shallow: no supercell had that charge, and a hydrogen-like model with a calculated band mass of 0.43 free-electron masses binds it by roughly 0.16 eV.", "At a charge of +3, it has 5 O at 1.82 to 2.07 Å, and one Ga atom has moved 1.3 Å away from it. At a charge of +2, with one unpaired electron and 82% of the atoms' spin on two O and one As, it has 5 O at 1.87 to 2.07 Å, and 2 O atoms have moved 0.6 to 0.7 Å towards it. At a charge of +1, it has 2 O at 2.07 Å.", "From its element at 0 K, whatever else that would form, it costs 2.94 eV less.", "At a charge of +2 the defect can capture a hole from the valence-band top, which frees 3.01 eV. The atoms then rearrange, by 16.8 amu^½ Å in mass-weighted distance, and give 2.16 eV to phonons, so the emission peaks at 0.86 eV. Of that relaxation, 0.38 eV is the correction for the cell's size, mostly for the ions' polarisation beyond it. The motion and its forces are only those within the cell. An atom moves by 1.5 Å or more, so that distance is too long if a like site lies nearer. By the forces that set off that motion, the phonons' mean energy is 47 meV, and so the Huang–Rhys factor is 46. That makes the band 0.75 eV wide at half its height in the cold, and 0.88 eV at 300 K. The two states' parabolas cross 0.09 eV up, which is the classical barrier to capture without light. Any error in HSE06's gap passes into these energies. One pair of parabolas doesn't describe so long a move, so the phonons' energy, the Huang–Rhys factor and the barrier can't be trusted. By these energies so much of what the capture frees goes to phonons that it would hardly give light, so its peak and width are only for information. The hole is taken from its band's edge, though by this method it first traps itself in this crystal, by 0.88 eV, which would lower the zero-phonon line by as much. In our tests in GaN, this method's emission peaks were 0.15 to 0.9 eV too low.", "No run was made at a charge of 0, so a deeper state there isn't ruled out. No run was made at a negative charge, since the search stops where PBEsol shows no level of the defect's own for more electrons, so such a state isn't ruled out. No search was made for a distortion that traps its electron on the host's atoms, and one so light is taken to stay free.", "O₂ is taken as no richer than at 1000 K and 1 bar, and all else is at 0 K. With the Fermi level less than 1.69 eV above the valence-band top its energy is below zero, so it would form until it had pushed the Fermi level back.", "The size correction reaches 3.0 eV, so the energy at a charge of +3 and +2 is less sure. The charge +2 is stable by only 0.06 eV, which is within this method's error, so it may not be stable at all. Each charge's spin was chosen in PBEsol, at a k-point that splits degenerate levels, so a higher one may be the true one. Only its likeliest places were calculated, so a lower one may have been missed. Only the nearest neighbours are listed, so longer bonds may be left out. HSE06 often makes so wide a gap too narrow, by a few tenths of an eV or, in the widest, by over 2 eV, so levels may lie further from one edge or both than is given, and one just inside the true gap may be missed. The edges' error also passes into the formation energies of charged states, and of those with a shallow or localised carrier."]}, "run_times": {"this_property": ["Our DFT code, r²SCAN single point (18 atoms, 50 k-points): 8 s on 4 vCPUs (AMD EPYC 9R45).", "Our DFT code, HSE06 single point (18 atoms, 36 k-points): 29 s on 16 vCPUs (AMD EPYC).", "Our DFT code, r²SCAN single point with band energies (18 atoms, 72 k-points, bands at 4 k-points): 12 s on 4 vCPUs (Intel Xeon 6975P-C).", "Our DFT code, r²SCAN DFPT Γ-point phonons, permittivity and Born charges with their ground state (18 atoms, 50 k-points, further k-points of its own for the field's response): 1.8 min on 4 vCPUs (Intel Xeon 6975P-C).", "pydefect, finite-size charge corrections, 14 runs: 2 to 3 s each on 4 vCPUs, summing to 30 s.", "Its runs, timed or not, include those on the perfect crystal, and any on an element, but not those behind its hull of competing phases."]}}